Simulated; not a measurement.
{"material": "amorphous Sn₃₇Ga₃₅In₂₈ oxide", "nominal_atomic_percent": {"Ga": 13.04, "In": 10.43, "O": 62.76, "Sn": 13.78}, "how_its_cells_were_made": "The learned potential PET-MAD-S 1.6 cooled 6 melts of about 102 atoms (starting temperature 3400 to 4000 K) at 75 to 89 K/ps, with its pressure corrected to DFT's, to 45% of their starting temperature, and then to 300 K in a few ps. VASP, in r²SCAN+rVV10 without spin, then relaxed each glass's atoms and volume at 0 K. Springs kept the hot anions from pairing. So fast a quench leaves more disorder than a real glass has, and the composition may really crystallise or unmix.", "cell": "Number 2 of 6. One cell's values scatter about the glass's.", "atoms_in_the_cell": {"Ga": 14, "In": 10, "O": 64, "Sn": 14}, "structure": {"method": "A learned potential's quench, last relaxed in r²SCAN+rVV10 by our DFT code.", "cubic_cell_side_angstrom": 10.837, "positions_angstrom": {"Ga": [[2.82, 6.15, 8.09], [9.07, 6.37, 3.86], [0.72, 8.25, 0.81], [9.94, 4.32, 0.9], [4.78, 1.22, 5.97], [4.69, 6.02, 0.02], [5.0, 3.78, 9.11], [7.36, 4.8, 10.47], [1.87, 4.31, 10.77], [2.69, 1.85, 8.8], [6.35, 7.22, 2.55], [3.31, 8.59, 1.2], [5.33, 0.51, 9.08], [2.48, 9.42, 9.01]], "In": [[10.73, 6.13, 6.2], [3.3, 0.89, 0.76], [4.21, 9.59, 3.96], [10.8, 10.17, 3.89], [2.18, 1.63, 3.54], [7.5, 0.25, 5.03], [10.57, 0.26, 7.94], [10.77, 3.79, 8.36], [2.13, 3.51, 6.03], [7.31, 5.84, 7.06]], "O": [[0.28, 0.41, 9.91], [8.29, 3.29, 0.21], [5.42, 0.72, 0.22], [7.8, 7.55, 8.2], [10.51, 9.25, 1.92], [1.38, 2.23, 7.64], [1.38, 3.73, 3.88], [10.03, 8.86, 8.23], [6.09, 5.16, 4.67], [3.31, 2.01, 5.29], [5.46, 0.3, 4.46], [0.33, 1.32, 4.49], [1.33, 0.87, 1.72], [8.73, 6.87, 5.67], [3.79, 10.1, 2.03], [1.61, 10.03, 7.5], [4.59, 7.83, 0.21], [2.77, 2.66, 10.44], [6.91, 1.51, 9.15], [0.04, 6.26, 4.02], [5.06, 7.66, 3.72], [2.05, 10.0, 4.33], [8.51, 2.05, 4.42], [6.44, 2.09, 6.07], [1.66, 4.91, 8.99], [5.48, 6.82, 6.7], [3.37, 5.03, 0.89], [8.18, 7.39, 2.7], [9.03, 10.78, 6.52], [3.39, 0.22, 9.47], [3.57, 8.03, 8.4], [10.09, 2.81, 2.08], [5.83, 5.69, 1.67], [2.03, 7.51, 1.96], [4.9, 10.81, 7.3], [5.98, 9.51, 9.04], [6.41, 2.92, 2.59], [0.1, 3.28, 10.47], [8.98, 5.68, 0.02], [6.53, 8.91, 1.56], [3.65, 4.98, 3.53], [6.93, 9.21, 6.06], [5.66, 3.63, 0.06], [4.38, 2.38, 8.15], [9.48, 2.18, 8.12], [3.85, 8.78, 5.84], [0.05, 4.03, 6.09], [8.06, 4.07, 6.28], [0.4, 7.17, 10.29], [8.68, 10.08, 3.64], [10.66, 8.73, 5.46], [2.46, 6.96, 4.66], [3.69, 2.29, 2.28], [8.56, 0.55, 0.98], [4.21, 5.41, 9.16], [3.36, 5.09, 6.55], [9.71, 5.64, 8.07], [6.82, 4.26, 8.6], [8.81, 4.56, 3.64], [2.07, 9.26, 10.81], [8.52, 8.56, 10.71], [1.42, 7.09, 7.17], [0.81, 5.05, 1.4], [6.44, 6.37, 10.11]], "Sn": [[4.71, 3.98, 2.1], [5.27, 8.77, 7.24], [7.18, 3.54, 4.44], [4.35, 6.2, 5.06], [6.54, 8.31, 10.44], [1.83, 8.67, 5.93], [8.81, 8.76, 6.67], [1.77, 5.76, 3.07], [10.56, 1.43, 0.63], [7.65, 2.6, 7.64], [9.52, 7.22, 9.4], [6.97, 1.89, 0.6], [10.25, 3.09, 4.13], [8.51, 9.4, 1.77]]}}, "density": {"method": "The volume that VASP's r²SCAN+rVV10 gave after the learned potential's quench.", "known_error": "It was 4% from the measured density (root mean square) in 45 oxide glasses and dense films.", "g_per_cm3": 6.28}, "thermal_conductivity": {"method": "Calculated by the harmonic theory of Allen and Feldman, in r²SCAN+rVV10 without spin, by our plane-wave PAW DFT code. That relaxed the cell's atoms again at its volume, to 0.003 eV/Å, and found its force constants by perturbation theory, at 500 eV and Γ. They were interpolated to 4×4×4 wavevectors, with the long-ranged forces of the Born charges. A mode's diffusivity sums its couplings to the others by the heat flux, and we gave that sum's delta function a Gaussian's standard deviation of 1 meV, which is four spacings of the lower half of the modes. The modes have Bose–Einstein statistics, and the structure is frozen at every temperature. Anharmonicity, the long free paths of sound waves, any electrons' heat and a film's interfaces are left out.", "known_error": "It usually reads low, and it failed its check on films. For about 55 bulk oxide glasses at room temperature, it gave a median 0.8 of the measured value, and 0.65 to 1.1 for eight in ten. About a quarter of those were measured as diffusivities, which we multiplied by our own heat capacities. For 19 oxide and nitride films the median was 0.8 too, but that range was 0.5 to 1.6, and it predicted the changes between one laboratory's films no better than assuming none. In–Zn and In–Ga–Zn oxides read 0.45 to 0.75, and no oxide of Hf or Zr could be checked. Other temperatures are nearly unchecked, and the cold values can be much lower still, as Si₃N₄'s was at 100 K.", "at_300_k_w_per_m_k": 0.831, "along_x_y_and_z_at_300_k_w_per_m_k": [0.899, 0.826, 0.769], "by_temperature_w_per_m_k": {"100 K": 0.458, "150 K": 0.607, "200 K": 0.709, "250 K": 0.781, "300 K": 0.831, "400 K": 0.894, "500 K": 0.928, "600 K": 0.948}}, "dielectric_response": {"method": "Perturbation theory in r²SCAN+rVV10 by our DFT code, on a shifted 2×2×2 mesh, with the ions' part from the harmonic modes at Γ. One soft mode can dominate that part in a cell.", "known_error": "These weren't themselves checked against measurements. In 356 oxide cells both constants were a median 2% above those of a method in VASP, whose static constant erred by about 25% against measured oxides. That one was 1.6 to 1.8 times too high for five of nine films with much La or Zr, and only 0.4 to 0.6 of the four highest measured constants, those of Nb₂O₅, SrTa₂O₆, LaLuO₃ and a bismuth borate.", "electronic_dielectric_constant": 4.16, "static_dielectric_constant": 19.8, "mean_born_charges_e": {"Ga": 2.98, "In": 3.33, "O": -2.07, "Sn": 4.1}}, "run_times": ["r²SCAN+rVV10 relaxation, perturbation theory with a field and Allen–Feldman sums in our DFT code (102 atoms): 706 s on 16 vCPUs (AMD EPYC)."]}